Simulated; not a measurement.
{"material": "Y₃Au₂ on InAlAs₂(001)", "family": "metallic compounds on III–V and II–VI semiconductors", "design": {"semiconductor": "InAlAs2", "face": "(001)", "contact": "Y3Au2"}, "name": "Y₃Au₂ on InAlAs₂(001)", "semiconductor": "InAlAs2", "semiconductor_face": "(001)", "contact": "Y3Au2", "contact_structure": "relaxed from COD 2018283", "contact_space_group": "P4/mbm", "spin": "none, so any magnetic order is left out", "terminating_element": null, "segregated_element": null, "method": "Periodic cells of alternating semiconductor and contact, each with two interfaces and its own orientation of the contact, which takes the strain. The learned potential PET-MAD chose each cell's endings and arrangement. Our DFT code then relaxed all but the semiconductor's middle in r²SCAN (with that build's own PAW datasets, at 480 eV). That build's own runs of the bulk crystals set its energies and levels against tables of the crystals' lattices, energies of formation and HSE06 band edges. Those tables and the comparison with measurements were made beforehand, with older builds of our DFT code. A barrier joins r²SCAN's Fermi level to the bulk's HSE06 band edges through the electrostatic potential in that middle, with spin–orbit coupling in the valence edge. It and the interface energy are means of the cell's two interfaces. The interface energy is against the bulk semiconductor and the strained contact, whose strain energy is the learned potential's, at the chemical potentials given, which are in the middle of any range that is left free, and against the pure element for any added atoms. That with no reservoir has each cell at the potentials that favour it least, of those that the two crystals allow with the difference between the two mixed elements held as given. A relaxation has settled once its forces are under 0.12 eV/Å and the next step promises under 0.03 eV, or once they are under 0.35 eV/Å and two steps have gained under 0.03 eV.", "check_against_measurements": {"summary": "This method failed its comparison with measurements on such contacts. Against 47 published barriers of cleanly laid contacts on III–V crystals, nearly all pure metals and two on an antimony-covered face, it was 0.30 eV off (root mean square), and 0.19 eV too low on average. The difference between two contacts on one crystal was 0.22 eV off, which is worse than the 0.17 eV of predicting none, though the difference between two semiconductors under one metal did beat that. These compounds, the ordered alloys and interface energies are unchecked. So these values are this method's, and aren't known to be a real contact's.", "properties": {}}, "notes": ["arsenic's chemical potential is against its layers as r²SCAN relaxed them, which lie much further apart than in grey arsenic", "every interface is clean and at 0 K; the search lets the outer 3 to 4 Å of each crystal mix, which for a reactive metal can take up most or all of the contact, as that may be only 11 Å thick", "the search is short and can miss the lowest arrangement, and the barriers have no image lowering or band bending", "the k-mesh is shifted to leave out the zone's centre, so states at a band's very edge aren't sampled; a negative barrier means that the Fermi level lies in the band, and its size is rough", "VASP supplied the band edges' small steps from the k-mesh to the true extrema, and the spin–orbit shift", "the two mixed elements' chemical potentials differ as the energies of formation of InAs and AlAs do, or as nearly as the contact allows", "InAlAs₂ is an ordered crystal, which stands for the alloy with equal parts"], "caution": "Some of these results are doubtful; see the notes after them.", "electron_barrier_eV": 0.17, "hole_barrier_eV": 1.19, "hse06_band_gap_eV": 1.36, "interface_energy_J_per_m2": -1.01, "interface_energy_with_no_reservoir_J_per_m2": -0.35, "values_are": "means over the cells", "cells_without_a_result": 0, "barrier_standard_error_eV": 0.16, "barrier_standard_error_is": "from the difference between a cell's two interfaces", "chemical_potentials_against_the_elements_eV": {"In": -0.37, "Al": -0.85, "As": -0.37, "Y": -0.65, "Au": -0.98}, "cells": [{"contact_face": "(001)", "contact_strains_percent": [2.3, 2.3], "area_angstrom2": 69.1, "formula": "Al16As36Au13In16Y26", "electron_barrier_eV": 0.17, "hole_barrier_eV": 1.19, "interface_energy_J_per_m2": -1.01, "rough_electron_barriers_at_the_semiconductors_upper_and_lower_faces_from_the_field_in_its_middle_eV": [0.01, 0.33], "k_mesh": [4, 4, 1], "largest_force_eV_per_angstrom": 0.054, "relaxation_settled": true, "thickest_mixed_layer_angstrom": 5.5, "contact_atoms": 39, "contact_atoms_over_3.6_angstrom_from_the_semiconductors": 14, "structure_from_the_learned_potential": {"lattice_angstrom": [[8.311, 0.0, 0.0], [0.0, 8.311, 0.0], [-2.278, 3.489, 38.84]], "species": ["Y", "Y", "Y", "Y", "As", "As", "As", "As", "Au", "Y", "Y", "Y", "In", "In", "In", "In", "As", "As", "As", "As", "Al", "Al", "Al", "Al", "As", "As", "As", "As", "In", "In", "In", "In", "As", "As", "As", "As", "Al", "Al", "Al", "Al", "As", "As", "As", "As", "In", "In", "In", "In", "As", "As", "As", "As", "Al", "Al", "Al", "Al", "As", "As", "As", "As", "In", "In", "In", "In", "As", "As", "As", "As", "Y", "Al", "Al", "Al", "As", "As", "Y", "Y", "As", "Y", "Y", "Al", "Au", "Y", "Y", "Au", "Au", "Au", "As", "Y", "Y", "Y", "Y", "Au", "Au", "Au", "Au", "Y", "Y", "Y", "Y", "Y", "Y", "Au", "Au", "Au", "Au", "Y", "Y"], "cartesian_positions_angstrom": [[2.707, 4.14, -14.574], [1.148, 7.79, -14.585], [6.258, 2.285, -14.124], [5.899, 6.106, -13.842], [-0.029, 4.342, -13.54], [3.182, 1.512, -13.448], [3.237, 6.429, -12.858], [7.389, 0.043, -12.658], [4.515, 3.844, -12.324], [0.828, 2.127, -11.765], [0.73, 6.198, -11.458], [4.584, 0.17, -11.321], [6.101, 5.762, -10.301], [6.237, 2.838, -10.293], [2.69, 4.087, -10.055], [1.946, 8.445, -9.541], [4.154, 1.992, -8.709], [3.998, 6.247, -8.719], [0.066, 2.1, -8.743], [8.314, 6.312, -8.675], [-0.183, 0.043, -7.284], [0.144, 4.202, -7.318], [4.05, 8.284, -7.189], [4.312, 4.158, -7.268], [6.126, 0.0, -5.883], [6.37, 4.153, -5.932], [1.94, 0.007, -5.914], [2.194, 4.151, -5.93], [6.233, 6.233, -4.298], [6.233, 2.078, -4.298], [2.078, 6.233, -4.298], [2.078, 2.078, -4.298], [0.0, 6.233, -2.695], [0.0, 2.078, -2.695], [4.156, 6.233, -2.695], [4.156, 2.078, -2.695], [0.0, 0.0, -1.348], [0.0, 4.156, -1.348], [4.156, 8.311, -1.348], [4.156, 4.156, -1.348], [6.233, 0.0, 0.0], [6.233, 4.156, 0.0], [2.078, 0.0, 0.0], [2.078, 4.156, 0.0], [6.233, 6.233, 1.603], [6.233, 2.078, 1.603], [2.078, 6.233, 1.603], [2.078, 2.078, 1.603], [0.0, 6.233, 3.206], [0.0, 2.078, 3.206], [4.156, 6.233, 3.206], [4.156, 2.078, 3.206], [0.0, 0.0, 4.554], [0.0, 4.156, 4.554], [4.156, 8.311, 4.554], [4.156, 4.156, 4.554], [6.233, -0.025, 5.986], [6.235, 4.172, 5.92], [2.075, -0.054, 5.786], [2.076, 4.258, 6.007], [2.047, 1.963, 7.326], [6.226, 2.114, 7.513], [2.128, 6.517, 7.684], [6.225, 6.188, 7.613], [4.115, 2.052, 9.088], [8.32, 2.093, 9.138], [8.049, 5.846, 9.581], [4.446, 5.762, 9.617], [2.052, 4.197, 9.52], [8.307, 8.188, 10.145], [4.17, 8.148, 10.122], [6.346, 4.7, 11.212], [2.127, 0.057, 11.601], [6.216, 0.131, 11.846], [4.243, 2.423, 12.077], [0.07, 2.167, 12.255], [2.013, 4.295, 12.261], [4.068, 6.3, 12.776], [0.136, 6.523, 12.879], [6.408, 4.029, 13.714], [2.839, 0.93, 14.102], [5.862, 0.537, 14.747], [1.674, 3.954, 15.026], [0.244, 1.364, 15.299], [4.488, 3.143, 15.327], [6.564, 6.034, 15.217], [2.368, 6.774, 15.072], [2.91, 1.176, 17.016], [0.323, 6.935, 16.975], [4.233, 5.753, 16.954], [7.021, 3.273, 16.927], [0.365, 1.25, 18.71], [2.83, 7.354, 19.044], [6.78, 5.477, 18.924], [4.467, 3.175, 18.578], [5.813, 0.095, 18.693], [1.489, 4.068, 18.9], [3.135, 1.586, 20.813], [0.345, 7.138, 20.6], [4.253, 5.433, 20.698], [6.776, 2.872, 20.618], [0.416, 1.431, 22.167], [2.815, 7.392, 22.44], [6.888, 5.363, 22.282], [4.537, 3.241, 22.813], [5.754, -0.135, 22.423], [1.505, 4.315, 22.617]]}, "structure_relaxed_in_r2scan": {"lattice_angstrom": [[8.311, 0.0, 0.0], [0.0, 8.311, 0.0], [-2.234, 3.6, 38.962]], "species": ["Y", "Y", "Y", "Y", "As", "As", "As", "As", "Au", "Y", "Y", "Y", "In", "In", "In", "In", "As", "As", "As", "As", "Al", "Al", "Al", "Al", "As", "As", "As", "As", "In", "In", "In", "In", "As", "As", "As", "As", "Al", "Al", "Al", "Al", "As", "As", "As", "As", "In", "In", "In", "In", "As", "As", "As", "As", "Al", "Al", "Al", "Al", "As", "As", "As", "As", "In", "In", "In", "In", "As", "As", "As", "As", "Y", "Al", "Al", "Al", "As", "As", "Y", "Y", "As", "Y", "Y", "Al", "Au", "Y", "Y", "Au", "Au", "Au", "As", "Y", "Y", "Y", "Y", "Au", "Au", "Au", "Au", "Y", "Y", "Y", "Y", "Y", "Y", "Au", "Au", "Au", "Au", "Y", "Y"], "cartesian_positions_angstrom": [[2.627, 4.083, -14.599], [1.037, 7.914, -14.644], [6.084, 2.255, -13.989], [5.808, 6.131, -13.883], [-0.128, 4.246, -13.525], [3.14, 1.451, -13.47], [3.136, 6.425, -12.878], [7.323, 0.002, -12.656], [4.35, 3.954, -12.241], [0.806, 2.081, -11.729], [0.647, 6.116, -11.546], [4.474, 0.151, -11.256], [6.032, 5.722, -10.363], [6.275, 2.852, -10.458], [2.625, 4.07, -9.957], [1.839, 8.29, -9.55], [4.257, 2.04, -8.722], [4.035, 6.243, -8.671], [0.076, 2.066, -8.747], [8.274, 6.315, -8.684], [-0.151, 0.045, -7.27], [0.146, 4.175, -7.358], [4.085, 8.328, -7.216], [4.324, 4.141, -7.265], [6.148, 0.002, -5.867], [6.384, 4.155, -5.918], [1.972, 0.006, -5.897], [2.192, 4.15, -5.926], [6.233, 6.233, -4.298], [6.233, 2.078, -4.298], [2.078, 6.233, -4.298], [2.078, 2.078, -4.298], [0.0, 6.233, -2.695], [0.0, 2.078, -2.695], [4.156, 6.233, -2.695], [4.156, 2.078, -2.695], [0.0, 0.0, -1.348], [0.0, 4.156, -1.348], [4.156, 8.311, -1.348], [4.156, 4.156, -1.348], [6.233, 0.0, 0.0], [6.233, 4.156, 0.0], [2.078, 0.0, 0.0], [2.078, 4.156, 0.0], [6.233, 6.233, 1.603], [6.233, 2.078, 1.603], [2.078, 6.233, 1.603], [2.078, 2.078, 1.603], [0.0, 6.233, 3.206], [0.0, 2.078, 3.206], [4.156, 6.233, 3.206], [4.156, 2.078, 3.206], [0.0, 0.0, 4.554], [0.0, 4.156, 4.554], [4.156, 8.311, 4.554], [4.156, 4.156, 4.554], [6.244, -0.056, 5.978], [6.24, 4.14, 5.914], [2.098, 0.003, 5.724], [2.054, 4.289, 6.025], [2.075, 1.951, 7.347], [6.242, 2.076, 7.54], [2.035, 6.601, 7.614], [6.266, 6.146, 7.621], [4.117, 2.121, 9.118], [8.331, 1.889, 9.123], [7.785, 5.568, 9.763], [4.184, 6.002, 9.219], [1.977, 4.187, 9.498], [8.904, 7.818, 9.617], [4.124, 8.212, 10.162], [6.162, 4.335, 11.286], [2.049, -0.086, 11.647], [5.961, -0.016, 12.003], [4.124, 2.318, 12.157], [-0.068, 1.935, 12.122], [1.89, 4.16, 12.197], [3.984, 6.128, 12.652], [-0.086, 6.394, 12.623], [6.507, 3.808, 13.825], [2.592, 0.965, 14.258], [5.615, 0.37, 14.849], [1.516, 3.969, 14.94], [-0.009, 1.393, 15.302], [4.411, 3.156, 15.228], [6.689, 5.88, 15.252], [2.478, 6.722, 15.032], [2.879, 1.36, 17.11], [0.345, 7.099, 16.898], [4.252, 5.688, 16.966], [6.891, 3.218, 17.025], [0.333, 1.376, 18.71], [2.778, 7.342, 18.98], [6.863, 5.527, 18.962], [4.455, 3.222, 18.773], [5.742, 0.074, 18.753], [1.471, 4.242, 18.879], [3.057, 1.612, 20.86], [0.346, 7.337, 20.613], [4.264, 5.539, 20.751], [6.808, 2.906, 20.656], [0.382, 1.567, 22.354], [2.79, 7.432, 22.555], [6.972, 5.522, 22.234], [4.462, 3.27, 22.799], [5.719, -0.054, 22.588], [1.493, 4.468, 22.697]]}}], "notes_on_the_results": {"notes": ["in cell 1 the two interfaces together are rich in the semiconductor's anions, as the search could choose among a face's endings and add atoms; a real contact with fewer to draw on could have another barrier", "at electron barriers under 0.08 eV the Fermi level is inside r²SCAN's own conduction band, whose electrons may hold the barrier up", "in its cell the two crystals have mixed, so the interface isn't abrupt: the barrier there is that of the mixed layer found, and not of the contact's own crystal and face, and the interface energy includes the heat of that reaction, as far as this thin cell and short search let it go", "the search could add or remove atoms at the chemical potentials given, as if from a reservoir, and the interface energy includes what that gained; had the two crystals been their only source, with pure elements left over or the alloy's proportions shifted, the same cells would give −0.35 J/m², or less if those elements reacted in turn", "along (001) this ordered alloy is a stack of pure planes, and the search tried only three of each face's four endings, so which parent compound's layer meets the contact, and a surplus of up to a plane, may come from that limit or from only a slight preference"]}, "run_times": ["structure search with the learned potential PET-MAD (107 atoms): 381 s on 16 vCPUs (Intel Xeon).", "r²SCAN relaxation of a contact's cell in our DFT code (107 atoms): 166 s on 16 vCPUs (AMD EPYC).", "r²SCAN single point of a contact's cell in our DFT code (107 atoms): 52 s on 32 vCPUs (AMD EPYC).", "r²SCAN single point of the bulk semiconductor in our DFT code (4 atoms): 5 s on 16 vCPUs (AMD EPYC).", "r²SCAN single points of the bulk references in our DFT code, 5 runs (1 to 10 atoms): 4 to 9 s each on 8 vCPUs (AMD EPYC, Intel Xeon).", "r²SCAN single points of the bulk references in our DFT code, 2 runs (1 to 2 atoms): 5 s each on 16 vCPUs (AMD EPYC)."]}